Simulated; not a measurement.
{"formula": "Mo2Cu3Ga8", "space_group": "I-43d", "property": "surface energy and work function", "of": {"face": "(1 0 0)", "termination": "half a plane of Cu, with Mo2Cu at 0.24 Å beneath it as cut"}, "method": {"name": "r²SCAN on a slab", "program": "dft", "known_error": "In our r²SCAN tests, work functions were 0.2 eV too low on average and up to 0.7 (37 faces of 16 crystals), and five elements' mean surface energies within 21% of measurement; compounds' are untested."}, "notes": ["The surface stress is rough: in our test on one face of a metal, it went from 0.8 to 1.9 N/m with the mesh and the thickness.", "The cut leaves half of one plane on each side, and a face that ends in a whole plane can have very different values.", "The cut breaks 16.9 Cu–Ga (2.55 to 2.67 Å), 11.3 Ga–Ga (2.71 to 3.25 Å), 11.3 Mo–Ga (2.59 to 2.60 Å) and 2.8 Mo–Cu (2.74 Å) bonds per nm², for the two new faces together.", "The slab is bare and stoichiometric. A learned potential (PET-OMat) chose its cut and starting positions, from which r²SCAN relaxed it. A reconstruction may have been missed, and no other thickness was tried."], "caution": "Some of these results are doubtful; see the notes after them.", "structure": {"cell": {"a": 11.901}, "sites": [["Mo", "16c", 0.0208, 0.0208, 0.0208], ["Cu", "24d", 0.0196, 0, 0.25], ["Ga", "16c", 0.145, 0.145, 0.145], ["Ga", "48e", 0.1098, 0.378, 0.8778]], "relaxed_in": "r²SCAN", "starting_structure": "a calculated one from the Materials Project", "slab": {"atoms": 104, "thickness_A": 11.9, "surface_cell": {"a": 11.9, "b": 11.9, "gamma": 90.0}}}, "values": {"surface_energy_J_per_m2": 1.61, "work_function_eV": 4.05, "tensile_surface_stress_averaged_over_directions_N_per_m": 0.9, "outer_atoms_move_out_from_slab_middle_A": {"Cu": {"least": -1.72, "greatest": -0.22}}}, "ground_state": {"method": "r²SCAN", "program": "dft", "energy_above_hull_meV_per_atom": 0, "magnetic_order": "none"}, "notes_on_the_results": {"notes": ["Relaxing forms new Cu–Cu bonds of 2.49 Å.", "It moves Cu atoms by up to 3.0 Å, so the values are of a face that has rearranged, and may no longer end as it was cut.", "Another cut of this face gives 1.69 J/m², as the mean of its two sides."]}, "run_times": {"this_property": ["The learned potential PET-OMat, first guess at the structure, which DFT may not use (52 atoms): 11 s on 4 vCPUs (AMD EPYC).", "The learned potential PET-OMat, screening and relaxations of candidate slabs, 2 runs (at most 112 atoms): 93 s (1 face) and 3.1 min (2 faces) on 16 vCPUs.", "r²SCAN relaxation in a fixed cell, 4 runs (104 atoms, 16 k-points, cell with vacuum): from 9.2 min (7 steps) to 24 min (14 steps) on 16 vCPUs (Intel Xeon), summing to 63 min.", "r²SCAN single point, 6 runs: from 4.7 min (104 atoms, 25 k-points, cell with vacuum) to 14 min (104 atoms, 36 k-points, cell with vacuum) on 16 vCPUs (Intel Xeon), summing to 51 min.", "Together these used 32 vCPU-hours.", "These runs were for 4 cuts of its faces together."]}}